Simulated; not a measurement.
{"formula": "Ba4MgZn3", "space_group": "P4/mmm", "property": "orbital make-up of the electronic states", "method": {"name": "r²SCAN, with Löwdin's projections of the states", "program": "our DFT code", "known_error": "In our tests on 61 crystals, our DFT code and VASP agreed within 0.05 eV on a centre and 1 point on a share nine times in ten, but another choice of orbitals often changes a share by 10 to 60% of itself, and typically moves a centre by 0.1 eV, or by 0.3 for an early metal's d and 0.7 for a metal's p."}, "notes": ["Our DFT code projects the states on free atoms' orbitals, made orthogonal by Löwdin's method, and our own script averages over energy, so counts and shares are approximate.", "A shell's centre is the mean energy of the middle 80% of its filled states, over all its element's atoms, and its marks are the means around their 10% and 90% points. Its count includes its share of the bonds, so a formally empty shell has one too.", "In our tests against measurement (in arXiv:1505.05245 and arXiv:2007.11150), r²SCAN put the d states of Zn and Cd 1.6 to 3.2 eV too high.", "Energies are from the Fermi level, and states are counted down to −17 eV. A shell may have gaps between its marks, so its centre is a mean and needn't be a level. Weight in a distant band can pull a mark far out, and the centre too.", "Densities of states are of both spins, and are converged to about 5%, except beside narrow peaks and in dips. Those at the Fermi level are averaged over about 0.1 eV, so beside a steep edge they take in its tail.", "The rest of the states lies in shells that aren't named, such as most elements' outer s, or in no orbital, as between the atoms. Most metals' empty p shells aren't projected on, so their neighbours' counts and shares take in part of that weight.", "The empty d shell of Ba is projected on for the shares, and not for the counts.", "The d shell of Ba is wide enough to take in part of the neighbours' states, so its weight at the Fermi level can be too high.", "These states are calculated without spin–orbit coupling, which would split Ba 5p."], "values": {"filled_shells": {"Ba 5p": {"electrons_per_atom": 6.0, "centre_eV": -14.15, "lower_mark_eV": -14.4, "upper_mark_eV": -13.9}, "Zn 3d": {"electrons_per_atom": 10.0, "centre_eV": -7.17, "lower_mark_eV": -7.2, "upper_mark_eV": -7.1}}, "states_at_the_fermi_level_per_eV_per_atom": 0.71, "mean_states_per_eV_per_atom_in_ranges_from_the_fermi_level": {"−1.5 to 0 eV": 0.66, "−0.3 to 0 eV": 0.87, "0 to 0.3 eV": 0.72, "0 to 1.5 eV": 0.73}, "shares_at_the_fermi_level_percent": {"Ba 5d": 65, "the rest": 35}, "states_at_the_fermi_level_per_eV_per_atom_of_its_element": {"Ba 5d": 0.92, "Zn 3d": 0.005}}, "structure": {"cell": {"a": 5.87, "c": 8.32}, "sites": [["Ba", "4i", 0, 0.5, 0.2618], ["Mg", "1a", 0, 0, 0], ["Zn", "1b", 0, 0, 0.5], ["Zn", "1c", 0.5, 0.5, 0], ["Zn", "1d", 0.5, 0.5, 0.5]], "relaxed_in": "r²SCAN", "starting_structure": "a calculated one from the Alexandria database"}, "ground_state": {"method": "r²SCAN", "program": "our DFT code", "energy_above_hull_meV_per_atom": 52, "magnetic_order": "none"}, "notes_on_the_results": {"notes": ["Within 1.5 eV of the Fermi level the density of states, per eV and atom and averaged over about 0.1 eV, is highest (1.28) at −0.35 eV. It stays above half of that from −0.83 to +1.03 eV. Within 1.5 eV of the Fermi level it is lowest (0.10) at the lower end of that range."]}, "run_times": {"this_property": ["Our DFT code, r²SCAN single point with density of states, 2 runs (8 atoms, 180 k-points, 968-point k-mesh for the density of states): 17 to 21 s each on 16 vCPUs (AMD EPYC).", "Of these, the runs added for the analysis of the shells (methods run: r²SCAN) used 4.5 vCPU-minutes.", "Of these, the runs added for the analysis of the Fermi level (methods run: r²SCAN) used 5.6 vCPU-minutes.", "A calculation may also rest on runs that weren't added for it."]}}